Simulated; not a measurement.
{"formula": "CaMgSiO4", "space_group": "Pnma", "property": "relaxed structure and ground state", "method": {"name": "PBE+D3", "program": "dft", "in_general": "The crystal is relaxed with density functional theory in a plane-wave PAW code, using PBE+D3, with spin. That is PBE, a GGA functional, with the D3(BJ) correction for dispersion forces. DFT starts from a learned potential's guess (PET-MAD or PET-OMat) where that lies near the starting structure, and from the starting structure too where the guess goes far. A few collinear magnetic orders are tried wherever a moment survives, and the relaxation keeps the starting symmetry unless such an order lowers it. All this is at 0 K, for perfectly ordered crystals, without zero-point energy, spin–orbit coupling or a Hubbard U."}, "structure": {"cell": {"a": 11.083, "b": 6.373, "c": 4.831}, "sites": [["Ca", "4c", 0.2235, 0.25, 0.4777], ["Mg", "4a", 0, 0, 0], ["Si", "4c", 0.419, 0.25, 0.9113], ["O", "4c", 0.0526, 0.25, 0.7479], ["O", "4c", 0.4226, 0.25, 0.2482], ["O", "8d", 0.1478, 0.5437, 0.2718]], "relaxed_in": "PBE+D3", "starting_structure": "a measured one from the Crystallography Open Database", "before_relaxation": {"space_group": "Pnma", "cell": {"a": 11.11, "b": 6.389, "c": 4.828}, "sites": [["Ca", "4c", 0.2232, 0.25, 0.4775], ["Mg", "4a", 0, 0, 0], ["Si", "4c", 0.4184, 0.25, 0.911], ["O", "4c", 0.051, 0.25, 0.746], ["O", "4c", 0.4223, 0.25, 0.2457], ["O", "8d", 0.1475, 0.5457, 0.2733]]}}, "values": {"volume_Å3_per_atom": 12.19, "density_g_per_cm3": 3.05, "formation_energy_eV_per_atom": -3.04, "band_gap_eV": 4.8, "least_direct_gap_eV": 4.8, "magnetic_order": "none"}, "measured": ["Measured at an unlisted temperature: a = 11.110 Å, b = 6.389 Å and c = 4.828 Å (Pilati et al., Acta Crystallographica B, 1995; COD 2101344). The relaxed volume is 0.4% smaller. In the measured cell, the relaxed fractional coordinates put every atom within 0.02 Å of its measured place."], "notes_on_the_results": {"notes": ["Relaxed CaMgSiO₄: space group Pnma, 28 atoms in the primitive cell, 12.19 Å³ per atom, 3.05 g/cm³", "Neighbours: Ca has 6 O at 2.28 to 2.47 Å [CaO₆ octahedron, angles 66 to 110°]. Mg has 6 O (2 at 2.09, 2 at 2.12 and 2 at 2.18 Å) [MgO₆ octahedron, angles 76 to 104°]. Si has 4 O (1 at 1.63, 2 at 1.65 and 1 at 1.67 Å) [SiO₄ tetrahedron, angles 102 to 116°]. O1 has 1 Si at 1.67 Å, 2 Mg at 2.09 Å and 1 Ca at 2.30 Å. O2 has 1 Si at 1.63 Å, 2 Mg at 2.18 Å and 1 Ca at 2.47 Å. O3 has 1 Si at 1.65 Å, 1 Mg at 2.12 Å and 2 Ca at 2.28 and 2.40 Å. The shortest Mg–Si distance is 2.70 Å, Ca–Si 3.01 Å, Mg–Mg 3.19 Å, Ca–Mg 3.46 Å and Si–Si 3.76 Å.", "Formation energy: −3.040 eV per atom, from fcc Ca (space group Fm-3m), hcp Mg (space group P6_3/mmc), Si (space group Fd-3m) and O₂ molecules.", "Magnetism: no moments survive from a start with parallel spins.", "Band gap (PBE+D3): 4.80 eV, direct, at Γ."]}, "run_times": {"this_calculation": ["PBE+D3 single point, 2 runs (28 atoms): 28 s (24 k-points, spin-polarised) and 44 s (120 k-points) on 4 vCPUs (Intel Xeon).", "PBE+D3 relaxation (28 atoms, 24 k-points, 5 steps): 32 s on 4 vCPUs (Intel Xeon).", "PBE+D3 single point with band energies (28 atoms, 24 k-points, bands at 67 k-points): 8 s on 16 vCPUs (AMD EPYC).", "PBE+D3 single point with band energies (28 atoms, 24 k-points, bands at 4 k-points): 17 s on 4 vCPUs (Intel Xeon).", "s-dftd3, D3 dispersion energies at several volumes (28 atoms): 1 s on 4 vCPUs (AMD EPYC).", "Together these used 10 vCPU-minutes."]}}